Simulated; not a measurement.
{"material": "amorphous Y₀.₇Hf₀.₃O₁.₆₅ on monolayer MoSe₂", "family": "amorphous insulators on monolayer channels", "design": {"channel": "MoSe2", "host": "Y", "guest": "Hf", "share": 0.3, "nitrogen": 0}, "what": "one periodic stack of amorphous Y₀.₇Hf₀.₃O₁.₆₅ and monolayer MoSe₂, with two interfaces", "formula": "Hf13Mo12Y30H8O75Se24", "method": "A stack is periodic, with one perfect trigonal prismatic sheet of 12 formula units between the two faces of a film of the insulator. The film was melted and quenched alone by the learned potential PET-MAD, with every mass set to 25 u, and four hydrogens on each face, which extra anions balance (two H₂O in an oxide). Restraints kept it within 21 Å, the anions apart, and each hydrogen on an anion near its face. That potential, with D3's dispersion, laid the sheet on the film and set the stack's height. Then r²SCAN+rVV10 relaxed its atoms for up to about eight steps at Γ, and r²SCAN at one other k-point lined up the sheet and the film's middle by the potentials at their atoms. The insulator's edges are medians over 6 cells of the glass alone, which PET-MAD quenched and r²SCAN relaxed. They are from PBE0 with 1/ε∞ of exact exchange, in one snapshot of PET-MAD's zero-point and 300 K vibrations. The sheet is cut from the 2H crystal, as r²SCAN+rVV10 relaxes that. Its edges are the free sheet's in HSE06, each moved as spin–orbit coupling moves r²SCAN's. The code is our DFT code, but for the crystal, the spin–orbit shifts and the glass's ε∞, which are VASP's.", "check_against_measurements": {"summary": "This method failed its check, against 20 barriers for holes by photoemission on MoS₂ and WS₂ of one or more layers. A change of insulator was 1.31 eV off (root mean square), where 0.5 was allowed and predicting no change gives 1.28. The values were 1.0 eV off, and the worst, one each of TiO₂ and ZnO, 2.5 eV. Three changes of channel on silica were 0.95 eV off, against 0.57. Six conduction edges by internal photoemission were from 0.4 eV too low to 1.4 eV too high. These figures are from before hydrogen was tethered to the anions in the melt. The channel's gap, which the barrier for electrons subtracts, is unchecked, as are the density, the permittivity and the bonds.", "properties": {}}, "caveats": ["The barriers rest on the dipoles of the film's faces, which the potential and the assumed amount of hydrogen set, and the standard errors leave that out. The potential feels no long-range field, and nothing keeps a film unpolarised. So a stack's barriers are for the film's middle, between faces whose own can differ by 2 eV. An insulator that is grown on a sheet may meet it quite differently, and its screening of the sheet's gap isn't included.", "A stack has a gap if r²SCAN gives it over 0.3 eV at its one k-point. The others are averaged in, and the mean is unsound if they are the majority.", "By our own rule, a cell is partly crystallised if its cations' strongest Bragg peak is over half a perfect crystal's. Glassy ones have 0.15 to 0.4 of it, and some lie between.", "The hybrid's gaps of these glasses can miss those of real films by about 2 eV either way. Silica's is 9.9 eV against a measured 8.9 (Afanas'ev and Stesmans, 2000).", "The quick quench leaves defects in some films, such as molecules of water, or silicon with under four anions."], "this_stack": {"electron_barrier_ev": 3.011, "hole_barrier_ev": 1.082, "r2scan_gap_at_one_k_point_ev": 1.788}, "mean_of_all_stacks": {"electron_barrier_ev": 2.938, "hole_barrier_ev": 1.156, "percent_with_a_gap": 100.0}, "partly_crystallised": false, "strongest_bragg_peak_of_the_cations": 0.261, "closest_pair_across_without_hydrogen": {"atoms": "Se–O", "angstrom": 2.87}, "hydrogens_on_no_anion": 0, "oxygens_with_two_or_more_hydrogens": 0, "quench_ps": 13.8, "structure_from_learned_potential": {"lattice_angstrom": [[11.46, 0.0, 0.0], [-5.73, 9.924, 0.0], [0.0, 0.0, 22.931]], "sites_fractional": [["Mo", 0.1793, 0.7111, 0.0694], ["Se", 0.8485, 0.381, 0.9982], ["Se", 0.8447, 0.3774, 0.1423], ["Mo", 0.3471, 0.0454, 0.0677], ["Se", 0.0128, 0.7095, 0.9967], ["Se", 0.0134, 0.7105, 0.1424], ["Mo", 0.181, 0.2139, 0.0691], ["Se", 0.846, 0.877, 0.9976], ["Se", 0.8465, 0.877, 0.1423], ["Mo", 0.3477, 0.5441, 0.0699], ["Se", 0.0141, 0.2136, 0.9988], ["Se", 0.0145, 0.2125, 0.142], ["Mo", 0.5142, 0.8777, 0.0702], ["Se", 0.1797, 0.5438, 0.9976], ["Se", 0.1811, 0.545, 0.1416], ["Mo", 0.5131, 0.3793, 0.0681], ["Se", 0.176, 0.0426, 0.9981], ["Se", 0.1775, 0.0433, 0.1385], ["Mo", 0.6791, 0.7107, 0.0704], ["Se", 0.3461, 0.3791, 0.996], ["Se", 0.3481, 0.3773, 0.1417], ["Mo", 0.8482, 0.045, 0.0698], ["Se", 0.5134, 0.7119, 0.9985], ["Se", 0.5131, 0.7111, 0.1432], ["Mo", 0.6807, 0.2115, 0.0686], ["Se", 0.3475, 0.8767, 0.9966], ["Se", 0.3473, 0.8811, 0.1405], ["Mo", 0.8468, 0.5465, 0.0701], ["Se", 0.5144, 0.2123, 0.9957], ["Se", 0.5143, 0.2128, 0.1394], ["Mo", 0.0108, 0.8737, 0.0694], ["Se", 0.6815, 0.5473, 0.9969], ["Se", 0.6783, 0.5437, 0.142], ["Mo", 0.0136, 0.3788, 0.0705], ["Se", 0.6803, 0.0431, 0.9981], ["Se", 0.6825, 0.0459, 0.1408], ["O", 0.7253, 0.5116, 0.5711], ["Y", 0.8975, 0.4185, 0.8368], ["Hf", 0.2087, 0.51, 0.4535], ["O", 0.7458, 0.6992, 0.7791], ["O", 0.8767, 0.6731, 0.6802], ["O", 0.3041, 0.824, 0.7986], ["O", 0.956, 0.0533, 0.7691], ["O", 0.4698, 0.3401, 0.5134], ["O", 0.8896, 0.1765, 0.6738], ["O", 0.5072, 0.6497, 0.8614], ["Y", 0.0607, 0.1936, 0.4883], ["O", 0.8582, 0.2521, 0.7802], ["Y", 0.7226, 0.1132, 0.5354], ["O", 0.4628, 0.8615, 0.354], ["O", 0.3973, 0.6662, 0.7538], ["Y", 0.7216, 0.7271, 0.8664], ["Y", 0.1551, 0.9593, 0.5406], ["O", 0.9436, 0.3534, 0.3133], ["O", 0.5387, 0.3761, 0.3969], ["Y", 0.5207, 0.7751, 0.674], ["Hf", 0.9425, 0.5413, 0.6814], ["Y", 0.6585, 0.5264, 0.7167], ["O", 0.7434, 0.9735, 0.3161], ["O", 0.8728, 0.5083, 0.3892], ["Y", 0.4069, 0.286, 0.3196], ["O", 0.6377, 0.183, 0.6163], ["O", 0.5374, 0.9832, 0.4642], ["Y", 0.4352, 0.6364, 0.3401], ["O", 0.1658, 0.9958, 0.7555], ["Y", 0.0508, 0.6277, 0.3275], ["Y", 0.3226, 0.8327, 0.4293], ["Hf", 0.4343, 0.9965, 0.6049], ["O", 0.6398, 0.6544, 0.3249], ["Y", 0.8836, 0.325, 0.4148], ["O", 0.2258, 0.6202, 0.3798], ["O", 0.3315, 0.1121, 0.2546], ["Y", 0.8439, 0.8386, 0.4563], ["Y", 0.1976, 0.6454, 0.5924], ["O", 0.2646, 0.8507, 0.5692], ["Y", 0.3629, 0.4362, 0.5896], ["O", 0.385, 0.0946, 0.3626], ["O", 0.0303, 0.4896, 0.4792], ["Y", 0.0581, 0.3032, 0.7355], ["Y", 0.8381, 0.8545, 0.2956], ["O", 0.1928, 0.7535, 0.6884], ["Hf", 0.0035, 0.1216, 0.6246], ["O", 0.7617, 0.3938, 0.7018], ["Hf", 0.1953, 0.6364, 0.7584], ["Hf", 0.1583, 0.9979, 0.3909], ["O", 0.2251, 0.7262, 0.2618], ["O", 0.981, 0.5532, 0.5959], ["O", 0.0118, 0.073, 0.2665], ["O", 0.4846, 0.3562, 0.6416], ["O", 0.3119, 0.689, 0.4979], ["O", 0.8267, 0.1104, 0.4462], ["O", 0.8376, 0.2221, 0.8894], ["Hf", 0.8313, 0.0783, 0.8266], ["Hf", 0.5877, 0.3177, 0.5774], ["O", 0.5611, 0.9186, 0.5867], ["O", 0.084, 0.3271, 0.4106], ["Y", 0.7885, 0.7319, 0.5961], ["Hf", 0.5375, 0.501, 0.4624], ["O", 0.6778, 0.1819, 0.3748], ["Y", 0.5051, 0.1761, 0.4458], ["O", 0.9999, 0.5906, 0.7744], ["Y", 0.5108, 0.8498, 0.8262], ["O", 0.4573, 0.1375, 0.7544], ["O", 0.7137, 0.4086, 0.8485], ["Hf", 0.3084, 0.9427, 0.7297], ["Y", 0.8808, 0.5484, 0.5068], ["Y", 0.1034, 0.2804, 0.319], ["O", 0.7116, 0.9083, 0.8705], ["O", 0.3157, 0.4278, 0.3017], ["O", 0.6306, 0.6708, 0.6635], ["O", 0.4027, 0.5384, 0.4231], ["O", 0.4811, 0.397, 0.772], ["O", 0.0988, 0.494, 0.691], ["O", 0.312, 0.0461, 0.653], ["O", 0.3027, 0.1545, 0.8723], ["O", 0.4742, 0.9495, 0.6887], ["O", 0.9251, 0.171, 0.5578], ["Y", 0.365, 0.4896, 0.8084], ["Y", 0.6998, 0.1594, 0.707], ["O", 0.7566, 0.8641, 0.5375], ["O", 0.1783, 0.2707, 0.6653], ["O", 0.6416, 0.8162, 0.4272], ["O", 0.2027, 0.1788, 0.3617], ["Y", 0.5397, 0.7816, 0.5148], ["O", 0.156, 0.4728, 0.8087], ["Hf", 0.6606, 0.9859, 0.3906], ["O", 0.9969, 0.1165, 0.8775], ["O", 0.4544, 0.1249, 0.5419], ["O", 0.9345, 0.9297, 0.646], ["O", 0.981, 0.868, 0.8449], ["O", 0.6679, 0.9767, 0.7649], ["Y", 0.3308, 0.2229, 0.7086], ["O", 0.2144, 0.2652, 0.7844], ["O", 0.5495, 0.0629, 0.863], ["O", 0.2205, 0.3991, 0.5205], ["Y", 0.7287, 0.2567, 0.2871], ["O", 0.9515, 0.7675, 0.5246], ["O", 0.7346, 0.6115, 0.4415], ["O", 0.8838, 0.6629, 0.2961], ["O", 0.1792, 0.8378, 0.3574], ["Hf", 0.1157, 0.089, 0.8271], ["O", 0.0588, 0.0111, 0.4636], ["O", 0.5758, 0.0512, 0.2569], ["O", 0.719, 0.3002, 0.4987], ["O", 0.3654, 0.6212, 0.6204], ["O", 0.9554, 0.8854, 0.3697], ["Y", 0.9346, 0.8528, 0.7353], ["O", 0.1429, 0.1349, 0.5656], ["O", 0.6393, 0.3819, 0.2921], ["O", 0.2671, 0.9826, 0.4592], ["Hf", 0.7294, 0.5418, 0.3479], ["Y", 0.3637, 0.9462, 0.2936], ["Y", 0.5185, 0.2406, 0.8352], ["O", 0.5327, 0.5946, 0.5365], ["H", 0.3205, 0.1196, 0.2135], ["H", 0.6205, 0.0007, 0.269], ["H", 0.2261, 0.6872, 0.2248], ["H", 0.0913, 0.07, 0.2547], ["H", 0.6231, 0.0984, 0.8907], ["H", 0.0259, 0.8156, 0.8453], ["H", 0.8942, 0.2174, 0.9194], ["H", 0.2915, 0.1123, 0.91]]}, "structure_after_r2scan": {"lattice_angstrom": [[11.46, 0.0, 0.0], [-5.73, 9.924, 0.0], [0.0, 0.0, 22.931]], "sites_fractional": [["Mo", 0.1846, 0.7372, 0.0674], ["Se", 0.853, 0.4049, 0.9944], ["Se", 0.8496, 0.4025, 0.1401], ["Mo", 0.3508, 0.0695, 0.0663], ["Se", 0.0186, 0.7365, 0.9945], ["Se", 0.0172, 0.7349, 0.1404], ["Mo", 0.1855, 0.238, 0.0674], ["Se", 0.8519, 0.9033, 0.9942], ["Se", 0.8493, 0.901, 0.1402], ["Mo", 0.3529, 0.5692, 0.067], ["Se", 0.0206, 0.2387, 0.9964], ["Se", 0.0187, 0.2372, 0.1406], ["Mo", 0.5169, 0.9026, 0.0682], ["Se", 0.1851, 0.5698, 0.995], ["Se", 0.1857, 0.5687, 0.1386], ["Mo", 0.5185, 0.4038, 0.0653], ["Se", 0.1803, 0.0676, 0.9956], ["Se", 0.1819, 0.0686, 0.1381], ["Mo", 0.6836, 0.7367, 0.067], ["Se", 0.3507, 0.4029, 0.9932], ["Se", 0.3541, 0.403, 0.1395], ["Mo", 0.8529, 0.07, 0.0672], ["Se", 0.5168, 0.7378, 0.9949], ["Se", 0.5176, 0.7357, 0.1405], ["Mo", 0.6854, 0.2367, 0.0657], ["Se", 0.3509, 0.9024, 0.9942], ["Se", 0.3509, 0.9051, 0.1397], ["Mo", 0.8516, 0.5705, 0.0671], ["Se", 0.5172, 0.2352, 0.9931], ["Se", 0.5197, 0.2383, 0.1376], ["Mo", 0.0152, 0.8999, 0.0676], ["Se", 0.6863, 0.5722, 0.9936], ["Se", 0.6834, 0.5693, 0.1391], ["Mo", 0.0172, 0.4029, 0.0678], ["Se", 0.6835, 0.0664, 0.9956], ["Se", 0.6874, 0.0715, 0.1386], ["O", 0.7155, 0.4964, 0.5659], ["Y", 0.8895, 0.4107, 0.8446], ["Hf", 0.2139, 0.4995, 0.4452], ["O", 0.759, 0.6987, 0.777], ["O", 0.8619, 0.6668, 0.6738], ["O", 0.3102, 0.8333, 0.8018], ["O", 0.9517, 0.0375, 0.7708], ["O", 0.4605, 0.3191, 0.5161], ["O", 0.9066, 0.1875, 0.6763], ["O", 0.5175, 0.6465, 0.8622], ["Y", 0.0517, 0.1843, 0.489], ["O", 0.8739, 0.2595, 0.7828], ["Y", 0.7117, 0.0963, 0.5374], ["O", 0.4634, 0.8563, 0.3524], ["O", 0.3913, 0.6633, 0.758], ["Y", 0.733, 0.7288, 0.8633], ["Y", 0.1416, 0.9463, 0.5466], ["O", 0.9432, 0.346, 0.3132], ["O", 0.5435, 0.3663, 0.4002], ["Y", 0.4845, 0.7372, 0.6693], ["Hf", 0.9583, 0.5623, 0.6772], ["Y", 0.66, 0.5224, 0.7178], ["O", 0.7441, 0.9636, 0.3153], ["O", 0.8753, 0.5026, 0.392], ["Y", 0.4074, 0.2803, 0.3241], ["O", 0.642, 0.1742, 0.62], ["O", 0.538, 0.9721, 0.4625], ["Y", 0.4533, 0.6394, 0.3445], ["O", 0.1729, 0.0116, 0.7546], ["Y", 0.0519, 0.6202, 0.3277], ["Y", 0.3227, 0.8287, 0.4285], ["Hf", 0.4162, 0.9677, 0.6038], ["O", 0.6476, 0.6492, 0.3246], ["Y", 0.8786, 0.315, 0.4165], ["O", 0.2312, 0.6114, 0.3742], ["O", 0.3364, 0.1119, 0.2564], ["Y", 0.8418, 0.831, 0.4564], ["Y", 0.1803, 0.5979, 0.5679], ["O", 0.2462, 0.8203, 0.5705], ["Y", 0.3426, 0.4005, 0.5875], ["O", 0.3797, 0.0822, 0.3665], ["O", 0.0459, 0.5012, 0.4795], ["Y", 0.0707, 0.3175, 0.7368], ["Y", 0.8448, 0.8494, 0.2962], ["O", 0.1214, 0.7553, 0.7106], ["Hf", 0.008, 0.1202, 0.6267], ["O", 0.782, 0.4073, 0.7065], ["Hf", 0.1786, 0.6389, 0.7747], ["Hf", 0.1586, 0.991, 0.3957], ["O", 0.212, 0.7354, 0.2577], ["O", 0.9774, 0.5432, 0.5945], ["O", 0.0208, 0.0695, 0.2656], ["O", 0.4853, 0.3434, 0.6427], ["O", 0.3187, 0.681, 0.4898], ["O", 0.8252, 0.097, 0.4464], ["O", 0.8318, 0.211, 0.8938], ["Hf", 0.8326, 0.0767, 0.8238], ["Hf", 0.5844, 0.3025, 0.5806], ["O", 0.548, 0.8973, 0.5857], ["O", 0.0782, 0.3167, 0.4101], ["Y", 0.7738, 0.7181, 0.5952], ["Hf", 0.5397, 0.4863, 0.4677], ["O", 0.6782, 0.1724, 0.3743], ["Y", 0.5087, 0.1669, 0.4474], ["O", 0.0047, 0.6064, 0.8058], ["Y", 0.5141, 0.851, 0.8218], ["O", 0.4603, 0.1303, 0.7505], ["O", 0.7007, 0.3908, 0.8541], ["Hf", 0.2975, 0.9362, 0.7298], ["Y", 0.8764, 0.542, 0.5033], ["Y", 0.1063, 0.2747, 0.3187], ["O", 0.7136, 0.9056, 0.8666], ["O", 0.3212, 0.4215, 0.3056], ["O", 0.6168, 0.656, 0.6639], ["O", 0.4063, 0.5229, 0.4254], ["O", 0.4798, 0.39, 0.7735], ["O", 0.1026, 0.5133, 0.703], ["O", 0.3048, 0.0347, 0.6497], ["O", 0.297, 0.1306, 0.8714], ["O", 0.4245, 0.8938, 0.6851], ["O", 0.9177, 0.156, 0.5603], ["Y", 0.3671, 0.491, 0.8107], ["Y", 0.7207, 0.1801, 0.7078], ["O", 0.7514, 0.8572, 0.5356], ["O", 0.1856, 0.2738, 0.6663], ["O", 0.6341, 0.8004, 0.4228], ["O", 0.2011, 0.1715, 0.3654], ["Y", 0.5376, 0.7683, 0.5117], ["O", 0.1594, 0.4759, 0.8171], ["Hf", 0.6617, 0.9784, 0.3899], ["O", 0.9983, 0.1226, 0.8787], ["O", 0.4724, 0.11, 0.5416], ["O", 0.9489, 0.9278, 0.6425], ["O", 0.9888, 0.8678, 0.8481], ["O", 0.6692, 0.9963, 0.7649], ["Y", 0.3316, 0.2196, 0.7114], ["O", 0.2141, 0.2663, 0.7871], ["O", 0.5403, 0.054, 0.8665], ["O", 0.2058, 0.3989, 0.521], ["Y", 0.729, 0.249, 0.2872], ["O", 0.943, 0.7577, 0.5257], ["O", 0.7342, 0.6034, 0.4425], ["O", 0.8863, 0.6549, 0.298], ["O", 0.1758, 0.8293, 0.3604], ["Hf", 0.113, 0.0869, 0.8279], ["O", 0.055, 0.0027, 0.4678], ["O", 0.5727, 0.0446, 0.2552], ["O", 0.7265, 0.2896, 0.4952], ["O", 0.3337, 0.5817, 0.6174], ["O", 0.9575, 0.8813, 0.3714], ["Y", 0.9538, 0.8443, 0.7319], ["O", 0.1534, 0.1461, 0.5664], ["O", 0.6403, 0.3737, 0.2947], ["O", 0.2618, 0.9707, 0.4648], ["Hf", 0.7313, 0.5343, 0.3498], ["Y", 0.3621, 0.9418, 0.2946], ["Y", 0.511, 0.2285, 0.8335], ["O", 0.5294, 0.5825, 0.539], ["H", 0.3393, 0.1283, 0.2153], ["H", 0.616, 0.9922, 0.2658], ["H", 0.2236, 0.6934, 0.2236], ["H", 0.1027, 0.0664, 0.2587], ["H", 0.6189, 0.0919, 0.8918], ["H", 0.0297, 0.811, 0.8476], ["H", 0.907, 0.2056, 0.9107], ["H", 0.2857, 0.0587, 0.897]]}, "definitions": "The barrier for holes is the channel's valence edge less the insulator's, and that for electrons is the insulator's conduction edge less the channel's. By our own rule, the glass's valence edge passes over one filled level for every 20 anions, which in oxides usually puts it 0.2 to 0.7 eV under the highest, and with nitrogen can put it further. Its conduction edge passes over up to as many empty levels that are spread over fewer than ten atoms.", "run_times": ["r²SCAN and HSE06 on the channel in our DFT code, 2 runs (3 to 12 atoms): 10 to 58 s each on 16 vCPUs (AMD EPYC).", "melt, quench and vibrations of the glass with PET-MAD, 6 runs (98 atoms): 1,055 to 2,148 s each on 4 vCPUs (AMD EPYC, Intel Xeon).", "r²SCAN relaxation of the glass in our DFT code, 6 runs (98 atoms): 150 to 453 s each on 16 vCPUs (AMD EPYC, Intel Xeon).", "levels of the glass in our DFT code, once with HSE06 and twice with dielectric-dependent PBE0, 6 runs (98 atoms): 297 to 705 s each on 16 vCPUs (AMD EPYC, Intel Xeon).", "melt and quench of the film with PET-MAD, 16 runs (126 atoms): 687 to 2,467 s each on 4 vCPUs (AMD EPYC, Intel Xeon).", "relaxation of the sheet on the film with PET-MAD and D3, 16 runs (162 atoms): 299 to 613 s each on 4 vCPUs (AMD EPYC, Intel Xeon).", "r²SCAN+rVV10 relaxation of the stack in our DFT code, 16 runs (162 atoms): 86 to 252 s each on 16 vCPUs (AMD EPYC, Intel Xeon)."]}